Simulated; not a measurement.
{"material": "P4/mmm NbIr(100) on Im-3m Nb(110)", "family": "joints between two conductors", "design": {"substrate": "Nb", "film": "NbIr", "fit": 1}, "method": "One abrupt interface between two stoichiometric slabs in vacuum, at 0 K, with the film strained to the substrate. Indices are on the axes of each space group's standard setting. Each crystal was relaxed beforehand in r²SCAN+rVV10 in VASP. The learned potential PET-MAD ranked its faces and endings, and with D3 chose the arrangement, and but for magnetic metals and some other magnets set the film's thinning and inner displacements and each slab's far face, which DFT holds as they are. r²SCAN+rVV10 in our DFT code (PAW, 480 eV, dipole correction) relaxed up to 6 Å on each side of the interface, and the same atoms of each slab alone, for up to three pairs of endings. The values are those of the pair with the highest work of separation less the cost of its two cuts, which is the potential's less what the bare slabs gain in DFT.", "check_against_measurements": {"summary": "The works were compared with published values for 30 pairs. The 6 pairs of solid elements, whose values rest on estimated surface energies, were 0.27 J/m² off (root mean square), but the 24 of a metal on a carbide, nitride or boride, mostly measured as liquid drops and then raised by 28% (the median by which the solid metals' calculated surface energies exceed their liquids' measured surface tensions), were 1.3 J/m² too high on average, and their differences hardly beat predicting none (1.15 against 1.26 J/m²). The work functions of 41 faces, nearly all of elements, were 0.31 eV off, and 0.11 eV too low on average. Works between other compounds, and the distance, are unchecked. About a fifth of the library was added after this comparison: most of its magnets, ordered alloys and semimetals, every crystal of over 24 atoms, and those with Pr, Nd or a noble gas.", "properties": {"work of separation": {"bar": "missed, with an error in a change of 1.18 J/m², against a bar of 0.45 and 1.44 for predicting no change", "least_change_taken_as_resolved": "1.45 J/m²"}, "contact potential": {"bar": "missed, with an error in a change of 0.41 eV, against a bar of 0.30 and 0.82 for predicting no change", "least_change_taken_as_resolved": "0.45 eV"}}}, "warnings": ["Nothing tests how far the two crystals would react in time, or whether this interface could be grown. Other faces, endings or oxygen contents can give very different values."], "substrate": {"formula": "Nb", "space_group": "Im-3m", "lattice_lengths_A": [3.294, 3.294, 3.294], "face": "(110)", "cells_in_the_ending": 1, "outer_planes_before_relaxing": "Nb, Nb at 2.3 Å", "bare_work_function_eV": 4.73}, "film": {"formula": "NbIr", "space_group": "P4/mmm", "lattice_lengths_A": [2.853, 2.853, 3.857], "face": "(100)", "cells_in_the_ending": 1, "outer_planes_before_relaxing": "Ir, Nb at 1.4 Å, Ir at 2.9 Å", "on_the_relaxed_bare_face": "each element's outermost atom lies at a depth of 0.0 Å for Ir and 1.1 Å for Nb", "note": "The lattice lengths are the unstrained crystal's, and the bare levels the strained film's.", "bare_work_function_eV": 4.56}, "fit": "2 cells of NbIr(100) on 3 of Nb(110), with [010] along [1-1-1], in 23.0 Å² and 35 atoms; the film is strained by +4.6% and +0.0% in the plane and −2.2% along its normal", "values": {"work_of_separation_J_per_m2": 5.17, "shortest_distance_across_A": 2.59, "contact_potential_eV": -0.17}, "standard_errors": {}, "definitions": {"work_of_separation_J_per_m2": "The energy to part the interface into two relaxed slabs, with the film still strained.", "shortest_distance_across_A": "The shortest distance between an atom of the substrate and one of the film.", "contact_potential_eV": "The film's work function less the substrate's, on the bare faces that join."}, "search": ["the learned potential PET-MAD, with D3's dispersion, relaxed 32 placings of 2 pairs of endings, and has a work of separation of 5.67 J/m² for this one", "NbIr ends, before relaxing and in one cell of its face, in Ir, Nb at 1.4 Å, Ir at 2.9 Å", "NbIr's (100) is (110) on the fcc-like axes that are often used for it"], "other_endings": ["in the same DFT with NbIr ending in Nb, Ir at 1.4 Å, Nb at 2.9 Å, which ranks 1.11 J/m² behind: contact potential −0.92 eV and work of separation 4.02 J/m², with a bare work function of 3.81 eV for NbIr and Nb–Nb nearest across (its joined cell's furthest atom, of Nb, moved 0.32 Å)"], "bonding": "shortest distance across 2.59 Å (Ir–Nb, the film's atom first); contacts within 1.17 times their covalent radii and 0.7 Å of both atoms' shortest: Ir–Nb 26.1 per nm² at 2.59–2.76 Å", "structure": {"cell_A": [[2.853, 0.0, 0.0], [0.0, 8.069, 0.0], [0.0, 0.0, 38.4]], "symbols": "Nb Nb Nb Nb Nb Nb Nb Nb Nb Nb Nb Nb Nb Nb Nb Nb Ir Nb Ir Nb Ir Nb Ir Nb Ir Nb Ir Nb Ir Nb Ir Nb Ir Nb Ir", "substrate_atoms": 15, "positions_from_the_learned_potential_A": [[2.85, 8.07, 7.41], [0.95, 1.34, 9.63], [0.0, 0.0, 11.98], [0.99, 1.39, 14.32], [0.12, 8.06, 16.56], [1.9, 2.69, 7.41], [2.85, 4.03, 9.63], [1.9, 2.69, 11.98], [2.83, 4.01, 14.33], [1.92, 2.7, 16.76], [0.95, 5.38, 7.41], [1.9, 6.72, 9.63], [0.95, 5.38, 11.98], [1.91, 6.73, 14.28], [0.85, 5.42, 16.58], [0.44, 6.72, 30.99], [1.87, 4.7, 29.91], [0.45, 6.72, 28.35], [1.87, 4.7, 27.01], [0.45, 6.72, 25.61], [1.87, 4.7, 24.21], [0.45, 6.72, 22.8], [1.88, 4.74, 21.41], [0.46, 6.73, 19.87], [2.19, 4.64, 18.66], [0.44, 2.68, 30.99], [1.87, 0.67, 29.91], [0.45, 2.69, 28.35], [1.87, 0.67, 27.01], [0.45, 2.69, 25.61], [1.87, 0.67, 24.21], [0.44, 2.69, 22.82], [1.88, 0.63, 21.41], [0.47, 2.69, 19.99], [1.63, 0.74, 18.65]], "relaxed_positions_A": [[2.85, 8.07, 7.41], [0.95, 1.34, 9.63], [0.0, 0.0, 11.98], [0.97, 1.38, 14.29], [0.12, 8.07, 16.52], [1.9, 2.69, 7.41], [2.85, 4.03, 9.63], [1.9, 2.69, 11.98], [2.83, 4.0, 14.29], [1.9, 2.69, 16.74], [0.95, 5.38, 7.41], [1.9, 6.72, 9.63], [0.95, 5.38, 11.98], [1.9, 6.72, 14.23], [0.82, 5.38, 16.53], [0.46, 6.72, 30.96], [1.89, 4.7, 29.88], [0.46, 6.72, 28.32], [1.89, 4.7, 26.98], [0.46, 6.72, 25.58], [1.89, 4.71, 24.18], [0.46, 6.72, 22.75], [1.89, 4.73, 21.39], [0.47, 6.72, 19.84], [2.13, 4.67, 18.65], [0.46, 2.69, 30.96], [1.89, 0.67, 29.88], [0.46, 2.69, 28.32], [1.89, 0.67, 26.98], [0.46, 2.69, 25.58], [1.89, 0.67, 24.18], [0.46, 2.69, 22.76], [1.89, 0.65, 21.39], [0.47, 2.69, 19.91], [1.67, 0.71, 18.65]], "largest_force_eV_per_A": 0.05}, "run_times": ["structure search with the learned potential PET-MAD and D3 (35 atoms): 102 s on 16 vCPUs (AMD EPYC).", "r²SCAN+rVV10 relaxation of a slab in our DFT code, 5 runs (15 to 35 atoms): 30 to 177 s each on 16 vCPUs (AMD EPYC, Intel Xeon).", "r²SCAN+rVV10 single point of a slab in our DFT code, 5 runs (15 to 35 atoms): 16 to 89 s each on 16 vCPUs (Intel Xeon)."]}